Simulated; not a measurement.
{"formula": "Ag6In2Al", "space_group": "C2/c", "property": "plasma frequency and Fermi velocity", "method": {"name": "r²SCAN", "program": "The DFT code and BoltzTraP2 26.3.1", "known_error": "In our tests on 28 metals, its plasma frequencies missed the measured ones by 13% in the median and were mostly too high, most of all in the magnets Fe and FeSn, at 1.7 and 2.6 times the measured."}, "notes": ["BoltzTraP2 interpolated the bands from 10833 irreducible k-points. The sums over the Fermi surface are at 300 K, without spin–orbit coupling. The plasma frequency is Drude's, unscreened. All electrons are taken to have one mean free path λ, which isn't calculated. Correlations that make electrons heavier are left out."], "values": {"plasma_frequency_eV": 6.77, "rms_fermi_velocity_1e5_m_per_s": 10.7, "resistivity_times_mean_free_path_1e-16_ohm_m2": 12.2, "lowest_plasma_frequency_eV": 5.97, "highest_plasma_frequency_eV": 7.38, "resistivity_times_mean_free_path_along_best_axis_1e-16_ohm_m2": 10.8, "resistivity_times_mean_free_path_along_worst_axis_1e-16_ohm_m2": 15.5}, "structure": {"cell": {"a": 13.063, "b": 9.936, "c": 5.15, "beta": 97.37}, "sites": [["Ag", "8f", 0.0548, 0.1443, 0.0201], ["Ag", "8f", 0.1075, 0.3821, 0.3236], ["Ag", "8f", 0.2107, 0.3648, 0.8655], ["In", "8f", 0.1668, 0.1153, 0.5698], ["Al", "4e", 0, 0.619, 0.25]], "relaxed_in": "r²SCAN", "starting_structure": "a calculated one from the Alexandria database"}, "ground_state": {"method": "r²SCAN", "program": "dft", "energy_above_hull_meV_per_atom": 66, "magnetic_order": "none"}, "notes_on_the_results": {"notes": ["The plasma frequency is 7.38 eV along b, 6.88 at 25° from c and 5.97 at 10° from [101], with a root mean square of 6.77. On their own k-mesh, these sums have 0.28 states per eV and atom at the Fermi level.", "The resistivity times λ is 10.8 × 10⁻¹⁶ Ω m² along b, 11.3 at 20° from c and 15.5 at 5° from [101], with a harmonic mean of 12.2."]}, "run_times": {"this_property": ["r²SCAN single point with band energies, 38 runs (18 atoms, 147 k-points): from 29 s (bands at 320 k-points) to 3.2 min (bands at 570 k-points) on 16 vCPUs, summing to 58 min.", "BoltzTraP2, band interpolation and Boltzmann transport, 4 runs (18 atoms, 9 bands): from 8 s (186 irreducible k-points) to 20 s (1,370 irreducible k-points) on 4 vCPUs (AMD EPYC), summing to 50 s.", "BoltzTraP2, band interpolation and Boltzmann transport, 2 runs (18 atoms, 9 bands): 51 s (4,169 irreducible k-points) and 5.2 min (10,833 irreducible k-points) on 32 vCPUs.", "Together these used 19 vCPU-hours."]}}